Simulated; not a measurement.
{"formula": "Co2AlGe", "space_group": "P4/mmm", "property": "magnetic ground state among collinear orders", "method": {"name": "r²SCAN", "program": "dft", "known_error": "On metals of V to Ni other than oxides and halides in our tests, it told rightly whether a magnet has a net moment or is an antiferromagnet in 82 of 96, made strong magnets' net moments 14% too large on average, and gave moments to 13 of 22 that have no magnetic order. Its competing phases and elements may have used any of our builds. Put on one zero, their energies agreed within 0.13 meV per atom in nine of ten, but about one magnetic run in fifty ended in another state."}, "notes": ["The moments are spins alone, and a site's is that within a sphere whose radius is about 0.4 of its atom's shortest bond.", "The polarisation is averaged over about 0.1 eV.", "Moments that are too large can reverse the polarisation's sign, as they do in iron.", "r²SCAN puts the magnetic metals Cr, Fe and Co too low in energy beside many of their compounds, so one that has been made can seem unstable, most of all where that element is among its competing phases.", "In our tests r²SCAN made most magnetic metals' net moments too large, a few by over half. A weak moment can be several times too large, and even a large one may not be real."], "caution": "Some of these results are doubtful; see the notes after them.", "values": {"magnetic_order": "ferromagnetic", "kind_of_order_is_decided_in_this_method": true, "net_moment_μB_per_formula_unit": 1.37, "magnetisation_T": 0.34, "site_moments_μB": {"Co": 0.81, "Al": -0.03}, "spin_polarisation_at_fermi_level_percent": 41, "list_of_orders": [{"order": "parallel spins", "energy_meV_per_magnetic_atom": 0}, {"order": "spins opposed in none of the Co–Co pairs at 2.73 Å, none at 2.87 Å and all at 2.92 Å", "energy_meV_per_magnetic_atom": 31}, {"order": "spins opposed in none of the Co–Co pairs at 2.73 Å, 1/4 at 2.87 Å and none at 2.92 Å", "energy_meV_per_magnetic_atom": 32}, {"order": "spins opposed in all of the Co–Co pairs at 2.73 Å, none at 2.87 Å and none at 2.92 Å", "energy_meV_per_magnetic_atom": 42}]}, "structure": {"cell": {"a": 2.869, "c": 5.647}, "sites": [["Co", "2g", 0, 0, 0.2586], ["Al", "1c", 0.5, 0.5, 0], ["Ge", "1d", 0.5, 0.5, 0.5]], "relaxed_in": "r²SCAN", "starting_structure": "a calculated one from the Alexandria database"}, "ground_state": {"method": "r²SCAN", "program": "dft", "energy_above_hull_meV_per_atom": 77}, "notes_on_the_results": {"notes": ["By their coarse meshes of k-points, the list's energies can be several meV off.", "This is the lowest state found from 14 collinear starts. The list's distances and energies, per Co, are from rougher runs with fewer k-points, on the structure relaxed from parallel spins. With the two compared states relaxed and with the full k-points, the best other state of short period (spins opposed in all of the pairs at 2.73 Å, none at 2.87 Å and all at 2.92 Å) lies 45 meV per Co higher. An order that turns over less often, as with two layers up and two down, or unevenly, as with one spin in four, lies closer to parallel spins, at +31 meV per Co with the full k-points, but isn't counted as the best other state. At least one more order whose period is longer than the shortest in its direction lies closer too, and isn't counted either. The list leaves out further states, from +55 up."]}}